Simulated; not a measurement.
{"formula": "CuAsF6", "space_group": "P-31c", "property": "magnetic ground state among collinear orders", "method": {"name": "r²SCAN", "program": "dft", "known_error": "On insulators without a U in our tests, it told rightly whether a magnet has a net moment or is an antiferromagnet in 124 of 135, missed measured ordered moments by 0.4 μB on average, and gave an order to 9 of 22 that really have none. Its competing phases and elements may have used any of our builds. Put on one zero, their energies agreed within 0.13 meV per atom in nine of ten, but about one magnetic run in fifty ended in another state."}, "notes": ["r²SCAN puts Cu's and Ag's filled d levels too high, so such a compound's gap is typically 1 to 2 eV too narrow, and can close."], "structure": {"cell": {"a": 4.984, "c": 9.386}, "sites": [["Cu", "2c", "1/3", "2/3", 0.25], ["As", "2b", 0, 0, 0], ["F", "12i", 0.0217, 0.2992, 0.1092]], "relaxed_in": "r²SCAN", "starting_structure": "a calculated one from the Alexandria database"}, "values": {"magnetic_order": "none", "kind_of_order_is_decided_in_this_method": true, "net_moment_μB_per_formula_unit": 0.0}, "ground_state": {"method": "r²SCAN", "program": "dft", "energy_above_hull_meV_per_atom": 96}, "notes_on_the_results": {"notes": ["No moments survive from a start with parallel spins."]}}